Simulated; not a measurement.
{"formula": "MgFeInO4", "space_group": "Imma", "property": "lattice thermal conductivity", "of": {"temperature_K": 600}, "method": {"name": "the phonons' Boltzmann equation with three-phonon, four-phonon and isotope scattering but none by spins, and wave-like tunnelling between branches, on forces from r²SCAN+U", "program": "The DFT code, phono3py 4.13 and FourPhonon 1.3, with our own scripts for the force constants", "known_error": "In our test of r²SCAN near 300 K on 44 crystals that are bonded in three dimensions, it lay typically 13% above single crystals' measured values and 50% above polycrystals', and one in ten was off by a factor of 2. None of those was a metal or a magnet, or held hydrogen."}, "notes": ["The crystal is taken as perfectly ordered, and any mixing of its elements on one kind of site, as in a solid solution, would usually lower the conductivity, and greatly if their masses differ widely.", "The conductivity is a mean over directions, for the perfect lattice as it is at 0 K, whether or not that survives to this temperature.", "The force constants were fitted to the forces in 50 randomly displaced supercells, with Born charges found by perturbation theory with PBEsol+U, on the crystal as relaxed in that, with a U of 3.5 eV on Fe.", "The forces are those of the antiferromagnetic state that was calculated, at 0 K. Heat that the spins carry is left out, and so is their scattering of phonons. That scattering would lower the lattice's part, above all where the spins are disordered. In our test at 300 K, MnF₂, MnO and MnTe, and NiO and Fe₂O₃ with a U, came out at 0.7 to 1.4 times their measured conductivities, but Cr₂O₃ at 3.4 times.", "The strongest bonds set the cubic forces' share, which says little of a loosely held atom.", "The carriers' medians are weighted by the heat that each mode carries, and that of the free path needn't be the product of the other two. These medians follow whichever modes still carry the heat, so more scattering can raise them.", "Branches are counted from the lowest at each wavevector.", "The phonons' mesh has 630 wavevectors, and a listed mode's share of the heat is that of all its equivalent wavevectors together. The modes nearest Γ also stand for the longer waves that the mesh misses, so their shares, and those of the lowest frequencies, depend on the mesh.", "Tunnelling between branches is in the conductivity, and is left out of the shares of the heat and of the medians.", "The heat capacity and the diffusivity too are the vibrations' alone.", "Wavevectors q are in the reciprocal axes of the conventional cell.", "The remaining notes are on the crystal's structure and ground state.", "In our tests on oxides, the gap in r²SCAN with a U missed measured ones by 0.5 eV on average, and was about as often too wide as too narrow.", "r²SCAN+U can choose the wrong magnetic order, or give one to a crystal that really has none."], "structure": {"cell": {"a": 6.074, "b": 6.185, "c": 8.61}, "sites": [["Mg", "4c", 0.25, 0.25, 0.25], ["Fe", "4e", 0, 0.25, 0.6294], ["In", "4a", 0, 0, 0], ["O", "8h", 0, 0.0105, 0.2498], ["O", "8i", 0.2479, 0.25, 0.0069]], "relaxed_in": "r²SCAN+U (U = 2.5 eV on Fe)", "starting_structure": "a calculated one from the Alexandria database"}, "values": {"conductivity_W_per_m_K": 8.7, "conductivity_by_axis_W_per_m_K": {"a": 8.4, "b": 9.3, "c": 8.3}, "isotopically_pure_conductivity_W_per_m_K": 8.7, "conductivity_in_100_nm_grains_W_per_m_K": 5.2, "conductivity_by_axis_within_one_100_nm_grain_W_per_m_K": {"a": 5.1, "b": 5.7, "c": 4.7}, "frequency_below_which_heat_is_carried_in_100_nm_grains_cm-1": {"50%": 91, "90%": 263}, "percent_of_heat_by_the_lowest_three_branches_in_100_nm_grains": 66, "lattice_thermal_diffusivity_mm2_per_s": 2.6, "isochoric_heat_capacity_MJ_per_m3_K": 3.34, "heat_carriers": {"median_free_path_nm": 59, "median_speed_km_per_s": 3.6, "median_lifetime_ps": 15, "percent_of_heat_capacity_that_carries_half_the_heat": 0.44}, "frequency_below_which_heat_is_carried_cm-1": {"50%": 66, "90%": 188}, "percent_of_heat_by_frequency_cm-1": {"0 to 50": 35, "50 to 100": 39, "100 to 150": 11, "150 to 200": 5, "200 to 250": 3, "250 to 300": 2, "over 300": 5}, "percent_of_heat_by_branch": {"1": 22, "2": 40, "3": 18, "4": 3, "5": 4, "6": 1, "7 to 42": 12}, "modes_that_carry_the_most_heat": [{"branch": 2, "at": "q = (0, 1/7, 0)", "equivalent_wavevectors": 2, "frequency_cm-1": 31, "speed_km_per_s": 4.0, "lifetime_ps": 120, "percent_of_heat": 4.0}, {"branch": 2, "at": "q = (1/9, 0, 0)", "equivalent_wavevectors": 2, "frequency_cm-1": 24, "speed_km_per_s": 3.8, "lifetime_ps": 180, "percent_of_heat": 3.8}, {"branch": 2, "at": "q = (0, 0, 1/5)", "equivalent_wavevectors": 2, "frequency_cm-1": 31, "speed_km_per_s": 4.0, "lifetime_ps": 120, "percent_of_heat": 3.7}, {"branch": 2, "at": "q = (1/9, 1/7, 1/5)", "equivalent_wavevectors": 8, "frequency_cm-1": 49, "speed_km_per_s": 3.8, "lifetime_ps": 45, "percent_of_heat": 3.7}, {"branch": 2, "at": "q = (1/9, 1/7, 0)", "equivalent_wavevectors": 4, "frequency_cm-1": 39, "speed_km_per_s": 3.8, "lifetime_ps": 76, "percent_of_heat": 3.5}, {"branch": 1, "at": "q = (0, 0, 1/5)", "equivalent_wavevectors": 2, "frequency_cm-1": 30, "speed_km_per_s": 3.8, "lifetime_ps": 120, "percent_of_heat": 3.4}, {"branch": 3, "at": "q = (0, 1/7, 0)", "equivalent_wavevectors": 2, "frequency_cm-1": 56, "speed_km_per_s": 7.1, "lifetime_ps": 28, "percent_of_heat": 2.9}, {"branch": 1, "at": "q = (1/9, 1/7, 0)", "equivalent_wavevectors": 4, "frequency_cm-1": 38, "speed_km_per_s": 3.8, "lifetime_ps": 60, "percent_of_heat": 2.7}], "heat_capacity_weighted_anharmonic_linewidth_percent_of_frequency": 2.7, "cubic_forces_at_classical_thermal_displacements_percent_of_harmonic": 24, "four_phonon_percent_of_heat_carrying_phonons_scattering": 7, "tunnelling_percent_of_conductivity": 6}, "ground_state": {"method": "r²SCAN+U", "program": "dft", "energy_above_hull_meV_per_atom": 54, "magnetic_order": "antiferromagnetic"}, "notes_on_the_results": {"notes": ["The conductivity would be 8% higher without four-phonon scattering, and unchanged in the relaxation-time approximation.", "Our own correction for the longest sound waves, which phono3py's mesh samples poorly, gives 16% of the conductivity.", "The grains' walls are taken to scatter every phonon. The conductivity in grains includes 0.55 W/(m K) of tunnelling, which was calculated again with the walls' scattering added to the modes' widths. The values by axis within one grain include tunnelling.", "Tunnelling isn't calculated again for the mean values without four-phonon scattering and with one isotope of each element, but is held at 0.55 W/(m K).", "By the fitted force constants, the lowest optical mode at Γ is 107 cm⁻¹, moving the atoms mostly along a, with 84% of its kinetic energy on In; and the lowest mode of the waves that double the cell, at q = (1/2, 0, 1/2), is 87 cm⁻¹, with 80% of its kinetic energy on In and 13% on O. A mode can be low because its atoms are heavy, so these shares needn't show which atom is held most loosely.", "A separate calculation of its harmonic spectrum, by frozen waves, found no imaginary mode at its own wavevectors."]}, "run_times": {"this_property": ["Drawing of randomly displaced supercells: 4 s on 4 vCPUs (AMD EPYC).", "r²SCAN+U single point, 54 runs (spin-polarised): from 15 s (112 atoms, 2 k-points) to 71 s (140 atoms, 4 k-points) on 16 vCPUs, summing to 30 min.", "PBEsol+U single point (28 atoms, 36 k-points, spin-polarised): 22 s on 4 vCPUs (AMD EPYC).", "PBEsol+U single point (28 atoms, 108 k-points, spin-polarised): 14 s on 16 vCPUs (AMD EPYC).", "PBEsol+U relaxation (28 atoms, 36 k-points, spin-polarised, 5 steps): 11 s on 16 vCPUs (AMD EPYC).", "PBEsol+U single point with band energies, 3 runs (28 atoms, 108 k-points, spin-polarised): from 15 s (bands at 23 k-points) to 29 s (bands at 73 k-points) on 16 vCPUs (AMD EPYC), summing to 61 s.", "PBEsol+U DFPT permittivity and Born charges with their ground state (28 atoms, 72 k-points, further k-points of its own for the field's response, spin-polarised): 45 s on 16 vCPUs (AMD EPYC).", "phono3py and FourPhonon, phonon Boltzmann transport with three-phonon scattering and randomly sampled four-phonon processes, after a fit of force constants to given forces (14 atoms, 630 three-phonon q-points): 6.6 min on 16 vCPUs (AMD EPYC).", "Together these used 10 vCPU-hours."]}}